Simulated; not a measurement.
{"formula": "Cr4GeS8", "space_group": "F-43m", "property": "band gap", "method": {"name": "HSE06, without phonons or spin–orbit coupling", "program": "dft", "known_error": "In our tests on 44 magnetic insulators of 3d metals, HSE06 missed the measured gap, mostly an edge of absorption, by 0.7 eV on average, and was usually too wide."}, "notes": ["Whether the gap is direct is judged in the zone of the magnetic cell, which is twice as large as the crystal's primitive cell and folds its bands.", "HSE06 can open a false gap in a magnetic chalcogenide, pnictide or intermetallic compound of V, Cr, Fe, Co or Ni that is really a metal, or make a real gap far too wide: in one of our tests three times the measured one.", "The remaining notes are on the crystal's structure and ground state.", "r²SCAN can choose the wrong magnetic order, or give one to a crystal that really has none."], "caution": "The crystal's structure or ground state is in some doubt; see the notes after the results.", "structure": {"cell": {"a": 9.866}, "sites": [["Cr", "16e", 0.385, 0.385, 0.385], ["Ge", "4a", 0, 0, 0], ["S", "16e", 0.1333, 0.1333, 0.1333], ["S", "16e", 0.6201, 0.6201, 0.6201]], "relaxed_in": "r²SCAN", "starting_structure": "a calculated one, made by putting other elements into a structure from the Materials Project or the Crystallography Open Database and relaxing it with the learned potential PET-OMat"}, "values": {"band_gap_eV": 0.84, "gap_type": "indirect, but nearly direct", "least_direct_gap_eV": 0.86}, "ground_state": {"method": "r²SCAN", "program": "dft", "energy_above_hull_meV_per_atom": 19, "band_gap_eV": 0.37, "magnetic_order": "antiferromagnetic"}, "notes_on_the_results": {"notes": ["The remaining notes are on the crystal's structure and ground state.", "In its magnetic order, a distortion strains the crystal by up to 0.8% and shifts atoms by up to 0.04 Å, which is averaged out in the structure that is given."]}, "run_times": {"this_property": ["HSE06 single point with band energies (26 atoms, 3×3×3 k-mesh, bands at 5 k-points, spin-polarised): 1.9 min on 16 vCPUs (AMD EPYC).", "PBEsol+U single point, 6 runs (26 atoms, 8 k-points, spin-polarised): 15 to 22 s each on 4 vCPUs (AMD EPYC), summing to 1.9 min.", "PBEsol+U search for the lowest filling of the orbitals (26 atoms, 8 k-points, spin-polarised, light settings): 35 s on 4 vCPUs (AMD EPYC).", "HSE06 single point with band energies (26 atoms, 3×3×3 k-mesh, bands at 5 k-points, spin-polarised): 5.8 min on 32 vCPUs (AMD EPYC).", "Together these used 3.8 vCPU-hours."]}}